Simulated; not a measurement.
{"formula": "SrAgIn3", "space_group": "I4mm", "property": "orbital make-up of the electronic states", "method": {"name": "r²SCAN, with Löwdin's projections of the states", "program": "our DFT code", "known_error": "In our tests on 61 crystals, our DFT code and VASP agreed within 0.05 eV on a centre and 1 point on a share nine times in ten, but another choice of orbitals often changes a share by 10 to 60% of itself, and typically moves a centre by 0.1 eV, or by 0.3 for an early metal's d and 0.7 for a metal's p."}, "notes": ["Our DFT code projects the states on free atoms' orbitals, made orthogonal by Löwdin's method, and our own script averages over energy, so counts and shares are approximate.", "A shell's centre is the mean energy of the middle 80% of its filled states, over all its element's atoms, and its marks are the means around their 10% and 90% points. Its count includes its share of the bonds, so a formally empty shell has one too.", "Energies are from the Fermi level, and states are counted down to −12 eV, or −17 for In 5s and In 5p. A shell may have gaps between its marks, so its centre is a mean and needn't be a level. Weight in a distant band can pull a mark far out, and the centre too.", "Densities of states are of both spins, and are converged to about 5%, except beside narrow peaks and in dips. Those at the Fermi level are averaged over about 0.1 eV, so beside a steep edge they take in its tail.", "The rest of the states lies in shells that aren't named, such as most elements' outer s, or in no orbital, as between the atoms. Most metals' empty p shells aren't projected on, so their neighbours' counts and shares take in part of that weight.", "The empty d shell of Sr is projected on for the shares, and not for the counts.", "The d shell of Sr is wide enough to take in part of the neighbours' states, so its weight at the Fermi level can be too high.", "These states are calculated without spin–orbit coupling, which would split In 5p."], "structure": {"cell": {"a": 4.628, "c": 12.48}, "sites": [["Sr", "2a", 0, 0, 0], ["Ag", "2a", 0, 0, 0.3928], ["In", "2a", 0, 0, 0.6101], ["In", "4b", 0, 0.5, 0.2613]], "relaxed_in": "r²SCAN", "starting_structure": "a calculated one from the Open Quantum Materials Database"}, "values": {"filled_shells": {"Ag 4d": {"electrons_per_atom": 9.8, "centre_eV": -5.18, "lower_mark_eV": -5.7, "upper_mark_eV": -4.4}, "In 5s": {"electrons_per_atom": 1.2, "centre_eV": -5.43, "lower_mark_eV": -8.4, "upper_mark_eV": -1.6}, "In 5p": {"electrons_per_atom": 2.3, "centre_eV": -2.64, "lower_mark_eV": -6.7, "upper_mark_eV": -0.5}}, "states_at_the_fermi_level_per_eV_per_atom": 0.38, "mean_states_per_eV_per_atom_in_ranges_from_the_fermi_level": {"−1.5 to 0 eV": 0.48, "−0.3 to 0 eV": 0.41, "0 to 0.3 eV": 0.36, "0 to 1.5 eV": 0.27}, "shares_at_the_fermi_level_percent": {"In 5p": 62, "Sr 4d": 19, "In 5s": 9, "Ag 4d": 3, "the rest": 7}, "states_at_the_fermi_level_per_eV_per_atom_of_its_element": {"Sr 4d": 0.36, "Ag 4d": 0.051, "In 5s": 0.059, "In 5p": 0.39}}, "ground_state": {"method": "r²SCAN", "program": "our DFT code", "energy_above_hull_meV_per_atom": 0, "magnetic_order": "none"}, "notes_on_the_results": {"notes": ["Within 1.5 eV of the Fermi level the density of states, per eV and atom and averaged over about 0.1 eV, is highest (0.62) at −1.10 eV. It stays above half of that from −2.63 to +0.33 eV, which reaches beyond those 1.5 eV. Within 1.5 eV of the Fermi level it is lowest (0.21) at +1.45 eV."]}, "run_times": {"this_property": ["Our DFT code, r²SCAN single point with density of states, 2 runs (5 atoms, 8×8×8 k-mesh, 15×15×15 k-mesh for the density of states): 61 to 62 s each on 4 vCPUs (AMD EPYC).", "Of these, the runs added for the analysis of the shells (methods run: r²SCAN) used 4.1 vCPU-minutes.", "Of these, the runs added for the analysis of the Fermi level (methods run: r²SCAN) used 4.1 vCPU-minutes.", "A calculation may also rest on runs that weren't added for it."]}}